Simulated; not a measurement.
{"formula": "BaAgCdCl6", "space_group": "C2", "property": "effective masses", "method": {"name": "r²SCAN+rVV10 without spin–orbit coupling or phonons, as the bare bands' conductivity masses, averaged over each edge's carriers at 300 K", "program": "The DFT code and BoltzTraP2 26.3.1"}, "notes": ["A carrier's mass is the harmonic mean over directions.", "The distance to the next band is the least at one k-point, among the states within 0.1 eV of the edge.", "The moments are held in their order, which a real crystal may have lost at 300 K. Another order, even of nearly the same energy, can halve or double a heavy mass.", "Values are capped at 50 mₑ. A heavier mass is only rough, and the interpolation's noise can make it far too light.", "The remaining notes are on the crystal's structure and ground state.", "Without a U, the gap in r²SCAN+rVV10 of a compound with moments on an open d shell can be several times too narrow.", "r²SCAN+rVV10 can choose the wrong magnetic order, or give one to a crystal that really has none."], "caution": "Some of these results are doubtful; see the notes after them.", "structure": {"cell": {"a": 7.073, "b": 11.049, "c": 6.62, "beta": 94.91}, "sites": [["Ag", "2a", 0, 0, 0], ["Ba", "2b", 0, 0.6789, 0.5], ["Cd", "2a", 0, 0.3493, 0], ["Cl", "4c", 0.1246, 0.1623, 0.2292], ["Cl", "4c", 0.1846, 0.4819, 0.26], ["Cl", "4c", 0.1869, 0.8468, 0.2015]], "relaxed_in": "r²SCAN+rVV10", "starting_structure": "a calculated one from the Alexandria database"}, "values": {"electron_mass_mₑ": 15, "electron_masses_by_direction_mₑ": {"along b": 6.9, "normal to the bc plane": 18, "along c": "over 50"}, "electron_density_of_states_mass_mₑ": 11, "effective_density_of_conduction_states_at_300_K_per_cm3": 9.2e+20, "distance_to_the_next_conduction_band_of_its_spin_eV": 3.53, "hole_mass_mₑ": 6.4, "hole_masses_by_direction_mₑ": {"along b": 2.4, "at 2° from a": 23, "at 2° from the normal to the ab plane": "over 50"}, "hole_density_of_states_mass_mₑ": 6.5, "effective_density_of_valence_states_at_300_K_per_cm3": 4.1e+20, "distance_to_the_next_valence_band_of_its_spin_eV": 0.2}, "ground_state": {"method": "r²SCAN+rVV10", "program": "dft", "energy_above_hull_meV_per_atom": 66, "magnetic_order": "antiferromagnetic", "kind_of_order_is_decided_in_this_method": false}, "notes_on_the_results": {"notes": ["Electrons: 6.91 mₑ along b, 18.3 normal to the bc plane and 220 along c, with a harmonic mean of 14.7. Their density-of-states mass, with all bands and valleys, is 11.0 mₑ. At the edge's own wavevector, the next band of its spin lies 4.19 eV higher. Among the states within 0.1 eV of the edge, that vertical distance falls to about 3.53 eV.", "Holes: 2.39 mₑ along b, 23.1 at 2° from a and 170 at 2° from the normal to the ab plane, with a harmonic mean of 6.41. Their density-of-states mass, with all bands and valleys, is 6.47 mₑ. At the edge's own wavevector, the next band of its spin lies 0.31 eV lower. Among the states within 0.1 eV of the edge, that vertical distance falls to about 0.20 eV.", "The gap of these bands, 0.62 eV, is well under HSE06's, 1.59, so their edges may be other states than the real ones, or have other shapes.", "The magnetic cell is twice as large as the crystal's primitive cell. That folds the bands, so the next band can be the same one, brought from another wavevector.", "The remaining notes are on the crystal's structure and ground state.", "The magnetic order is undecided, since the lowest states are too close to rank with confidence.", "The gap depends on the order: in r²SCAN+rVV10 and on the same k-points, another state, with a net moment of 1.0 μB per formula unit, has a gap that is 0.09 eV narrower."], "on_the_method": {"known_error": "We have no test on magnets or on bands as narrow as its electrons' and holes', whose masses depend strongly on the functional, and whose real carriers often hop as small polarons."}}, "run_times": {"this_property": ["r²SCAN+rVV10 single point with band energies, 6 runs (18 atoms, 96 k-points, spin-polarised): from 39 s (bands at 1 k-point) to 4.5 min (bands at 320 k-points) on 16 vCPUs (Intel Xeon), summing to 16 min.", "BoltzTraP2, band interpolation and Boltzmann transport (18 atoms, 8 bands, 289 irreducible k-points): 5 s on 4 vCPUs (AMD EPYC).", "Together these used 4.2 vCPU-hours."]}}